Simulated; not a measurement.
{"formula": "Zr2TeSe2", "space_group": "C2/c", "property": "relaxed structure and formation energy", "method": {"name": "r²SCAN", "program": "dft", "known_error": "On compounds other than oxides and halides in our tests, it missed measured formation enthalpies by 0.06 eV per atom and volumes by 1.6% on average. Its competing phases and elements may have used any of our builds. Put on one zero, their energies agreed within 0.13 meV per atom in nine of ten, but about one magnetic run in fifty ended in another state."}, "notes": ["A learned potential took the relaxation's first steps, and DFT finished it. No distortion of lower symmetry was looked for, except any that an order of spins or orbitals brings, so the crystal may be unstable against one.", "The values with spin–orbit coupling rest on a further run, with no atom moved. All the others leave it out.", "The hull is built from a list of measured and predicted phases of these elements, in the same method. Most of those were relaxed by a learned potential and then loosely by DFT, which in a few left the potential's cell as it was.", "In our tests the cohesive energies of 22 transition metals missed by 0.4 eV per atom on average, and a compound carries its elements' errors in proportion.", "The states at the Fermi level are averaged over about 0.1 eV.", "A label such as Se1 counts that element's sites, in the structure's order.", "Our list of phases has no other structure of this formula, so none was compared."], "values": {"formation_energy_eV_per_atom": -1.34, "energy_above_hull_meV_per_atom": 86, "cohesive_energy_eV_per_atom": 5.08, "band_gap_eV": 0.0, "states_at_fermi_level_per_eV_per_atom": 0.57, "unenhanced_sommerfeld_coefficient_mJ_per_K2_per_mol_of_atoms": 1.34, "density_g_per_cm3": 6.26, "volume_Å3_per_atom": 24.84, "magnetic_order": "none", "formation_energy_with_spin_orbit_eV_per_atom": -1.336, "band_gap_with_spin_orbit_eV": 0.0, "states_at_fermi_level_with_spin_orbit_per_eV_per_atom": 0.57, "dimensions_of_bonding": 3, "is_polar": false, "nearest_neighbours_Å": {"Zr–Se": 2.67, "Zr–Te": 2.93}, "neighbours": {"Zr": "4 Se at 2.67 to 2.75 Å and 2 Te at 2.93 Å [ZrSe₄Te₂ octahedron, angles 84 to 95°]", "Te": "4 Zr at 2.93 Å", "Se1": "4 Zr (2 at 2.68 and 2 at 2.73 Å)", "Se2": "4 Zr (2 at 2.67 and 2 at 2.75 Å)"}, "shortest_distances_of_other_pairs_Å": {"Zr–Zr": 3.67}, "lowest_mixture_of_other_formulas": [{"formula": "Zr2Se3", "space_group": "Cc", "share_of_atoms": 0.5, "formation_energy_eV_per_atom": -1.59, "structure_is_by_analogy": true}, {"formula": "ZrTe2", "space_group": "P-3m1", "share_of_atoms": 0.3, "formation_energy_eV_per_atom": -1.065, "structure_is_from": "the Materials Project"}, {"formula": "ZrSe", "space_group": "P-6m2", "share_of_atoms": 0.2, "formation_energy_eV_per_atom": -1.554, "structure_is_from": "the Materials Project"}], "energy_above_that_mixture_meV_per_atom": 86}, "structure": {"cell": {"a": 6.787, "b": 11.606, "c": 6.767, "beta": 111.28}, "sites": [["Zr", "8f", 0.2282, 0.0856, 0.5018], ["Te", "4e", 0, 0.5989, 0.25], ["Se", "4e", 0, 0.2537, 0.25], ["Se", "4e", 0, 0.9096, 0.25]], "relaxed_in": "r²SCAN", "before_relaxation": {"source": "a calculated one from the Alexandria database", "space_group": "C2/c", "cell": {"a": 6.808, "b": 11.644, "c": 6.744, "beta": 111.56}, "sites": [["Zr", "8f", 0.2269, 0.084, 0.4992], ["Te", "4e", 0, 0.6014, 0.25], ["Se", "4e", 0, 0.2549, 0.25], ["Se", "4e", 0, 0.9051, 0.25]]}}, "notes_on_the_results": {"notes": ["Through its 2 Te and 4 Se, Zr shares edges with 7 Zr, and corners with 4 Zr (Zr–Se/Te–Zr 173 to 178°).", "The formation energy is relative to ω-Zr (lower in r²SCAN than its usual form), trigonal Te and trigonal Se.", "No lower state came from starting with parallel or opposed spins."]}, "run_times": {"relaxation_and_ground_state": ["The learned potential PET-MAD, first guess at the structure, which DFT may not use (10 atoms): 7 s on 4 vCPUs (AMD EPYC).", "r²SCAN single point, 3 runs (10 atoms): from 17 s (160 k-points, light settings) to 24 s (135 k-points, light settings) on 4 vCPUs (Intel Xeon), summing to 65 s.", "r²SCAN single point, 9 runs: from 5 s (10 atoms, 135 k-points, spin-polarised, light settings) to 22 s (20 atoms, 80 k-points, spin-polarised, light settings) on 16 vCPUs, summing to 1.9 min.", "r²SCAN relaxation (10 atoms, 180 k-points, 6 steps): 15 s on 16 vCPUs (Intel Xeon).", "r²SCAN single point with band energies (10 atoms, 192 k-points, bands at 222 k-points): 8 s on 16 vCPUs (AMD EPYC).", "r²SCAN single point with density of states (10 atoms, 84 k-points, 672-point k-mesh for the density of states): 18 s on 16 vCPUs (Intel Xeon).", "r²SCAN+SOC single point with density of states (10 atoms, 84 k-points, 672-point k-mesh for the density of states): 48 s on 16 vCPUs (Intel Xeon).", "Together these used 58 vCPU-minutes."]}}